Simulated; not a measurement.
{"compound": "In2I6", "formula": "I6In2", "g_per_mol": 991.1, "ligands_with_charges_guessed_from_their_bond_lengths": {"I": "[I-], bound 4 by 1 I, 2 by 1 I to 2 metal atoms in the start"}, "crystal": "This packing is hypothetical. The start is the measured structure of Ga2I6 (Troyanov et al., 2004, Zeitschrift fuer Kristallographie (149,1979-) 219 88; COD 8103999), with its Ga replaced by In. A real crystal of the compound, if there is one, may pack or join in another way, which would probably make it less volatile. As it's used here, it's in P2_1/c and is made of molecules, with 2 I6In2 in a primitive cell.", "method": "Plane-wave PAW DFT in VASP 6.6.1, at 520 eV, without spin–orbit coupling. rev-vdW-DF2 relaxed the crystal, with its cell and in its starting symmetry unless a mode at Γ proved clearly unstable, and the free molecule. r²SCAN-D4, r²SCAN+rVV10 and, in all but the dearest crystals, PBE0-D4 are single points on those structures. The compound is taken to stay this crystal and to evaporate whole: melting, other crystal forms, the loss of a ligand and decomposition weren't calculated, so a value doesn't show that it can be sublimed. Each molecule is in a cube that keeps it over 9 Å from its images, with a dipole correction. The crystal's k-mesh is 3×2×2 for its energies, in a primitive cell of 6.0×9.8×12.1 Å. PBE0's exact exchange is cut off at 7 Å in both phases. No other size of molecule was tried in the vapour. Every method shares rev-vdW-DF2's harmonic vibrations. The crystal has no thermal expansion or disorder, which overstates the entropy of sublimation and the pressure. The gas is ideal, with one conformer and any mirror image. Above its melting point the real pressure is the liquid's, which is lower. The vibrations come from finite differences, of 0.007 Å in the gas and 0.015 Å in the crystal, in a cell of 128 atoms at one k-point, with Phonopy and no dipole–dipole correction. Imaginary modes count as real, and none as under 8 cm⁻¹.", "known_errors": ["In a check against measurements, rev-vdW-DF2 met our marks for enthalpies and temperatures, but missed our mark for changes between like compounds. They're mostly halides, carbonyls, cyclopentadienyls and β-diketonates, with no amide or alkoxide. Some vibrations, single points and gases' shapes were redone after its first scores.", "On 69 measured crystals the enthalpy's mean error was 13% in rev-vdW-DF2, 13% in r²SCAN-D4, 19% in r²SCAN+rVV10 and 11% in PBE0-D4, with biases of +8%, +3%, +17% and +3%. Part of that is the measurements', as two of one compound differ by 13% on average, in the 39 that have several. In rev-vdW-DF2 the change between 92 like pairs was off by 14 kJ/mol (81% of its mean size), with the right sign in 40 of the 53 changes of 10 kJ/mol or more.", "On 29, the kelvins at which a measured pressure is reached were off by 8%, 12%, 8% and 12%, in that order of methods, and the pressures by a mean 1.0, 1.6, 1.0 and 1.7 powers of ten. For the 16 metal-organics, hypothetical packings included, log10 of the calculated pressure over the measured one averaged +1.2, +1.9, +0.1 and +2.4, and 9 M(acac)3's entropies of sublimation were 12 to 20% too high, which r²SCAN+rVV10's high enthalpies offset.", "Hypothetical packings were off by 24% in 25 enthalpies and 15% in 6 temperatures, in rev-vdW-DF2. The worst temperature, ZrBr4's, was off by -44%.", "A second DFT program, our DFT code, repeated 44 early crystals' static energies on the same structures. It differed by a mean 1.5% in r²SCAN+rVV10, but was always lower in rev-vdW-DF2: by 4 to 7% for compounds with carbon, and by up to 18% for halides.", "In small crystals, 680 eV (six tested) or finer grids (five) moved the static energies by 0.6% at most. Another 3 Å on the least vacuum and the mesh's least repeat (eleven) moved them by up to 0.3%, or 2% in SbI3. A larger cell for the vibrations moved six crystals' entropies by up to 1.6%, and their lowest optical modes by up to 7%, but in 39 whose first cell had forces of over 0.04 eV/Å it moved the entropy by up to 6%, and in 17 of those a low mode by 10 to 58%. ", "For a random 30 early molecules of over 35 atoms, a longer search of the gas's shapes, from another seed, gained at most 0.6 kJ/mol (0.3% of the static energy). "], "spin": {"net_unpaired_electrons": "0", "about": "No other spin of the crystal's own molecule was calculated. The monomer's spin was chosen separately."}, "sublimation": [{"change": "In2I6, crystal → In2I6, gas", "static_energy_kJ_per_mol": {"rev-vdW-DF2": 137.5, "r²SCAN-D4": 104.1, "r²SCAN+rVV10": 125.3, "PBE0-D4": 157.4, "range": "53.3 kJ/mol, 41% of their mean size"}, "enthalpy_at_298_K_kJ_per_mol": {"rev-vdW-DF2": 132.6, "r²SCAN-D4": 99.1, "r²SCAN+rVV10": 120.3, "PBE0-D4": 152.4, "range": "53.3 kJ/mol, 42% of their mean size"}, "entropy_at_298_K_and_1_bar_J_per_mol_K": 222, "zero_point_change_kJ_per_mol": -1.4}, {"change": "1/2 In2I6, crystal → InI3 (the monomer), gas", "static_energy_kJ_per_mol": {"rev-vdW-DF2": 116.1, "r²SCAN-D4": 101.7, "r²SCAN+rVV10": 115.4, "PBE0-D4": 131.7, "range": "30.0 kJ/mol, 26% of their mean size"}, "enthalpy_at_298_K_kJ_per_mol": {"rev-vdW-DF2": 111.2, "r²SCAN-D4": 96.8, "r²SCAN+rVV10": 110.4, "PBE0-D4": 126.8, "range": "30.0 kJ/mol, 27% of their mean size"}, "entropy_at_298_K_and_1_bar_J_per_mol_K": 178, "zero_point_change_kJ_per_mol": -1.4}], "vapour_pressure_over_the_crystal": {"°C": [25, 150, 200, 250], "log10_Pa": {"rev-vdW-DF2": [-5.2, 0.7, 2.2, 3.5], "r²SCAN-D4": [-0.8, 4.3, 5.6, 6.6], "r²SCAN+rVV10": [-4.4, 1.7, 3.2, 4.5], "PBE0-D4": [-7.9, -1.3, 0.3, 1.7], "range": [7.1, 5.6, 5.3, 4.9]}, "K_at_which_it_is_133_Pa_(1_Torr)": {"rev-vdW-DF2": 470, "r²SCAN-D4": 358, "r²SCAN+rVV10": 435, "PBE0-D4": 540, "range": "182 K, 40% of their mean size"}, "share_of_the_molecules_there": {"In2I6": {"rev-vdW-DF2": 0.44, "r²SCAN-D4": 0.99, "r²SCAN+rVV10": 0.92, "PBE0-D4": 0.38}, "InI3 (the monomer)": {"rev-vdW-DF2": 0.56, "r²SCAN-D4": 0.012, "r²SCAN+rVV10": 0.076, "PBE0-D4": 0.62}}}, "parts_of_the_first_static_energy_kJ_per_mol": {"parting_the_rigid_molecules_in_rev-vdW-DF2": 139.3, "their_relaxing_in_the_gas_in_rev-vdW-DF2": -1.8, "the_D4_term_of_r²SCAN-D4": 65.7, "the_D4_term_of_PBE0-D4": 164.2}, "in_rev-vdW-DF2": {"mean_bonds_Å": {"relaxed_crystal": {"In–I": 2.792}, "gas": {"In–I": 2.781}}, "crystal": {"density_g_per_cm3": 4.798, "short_contacts_between_molecules_Å": {"I···I": 3.98}, "lowest_optical_modes_at_Γ_cm-1": "23 26 27 28 30 31 33 33 34 39 40 40", "space_group": "P2_1/c", "hall_symbol": "-P 2ybc", "cell_Å_and_degrees": [9.835, 6.026, 12.137, 90.0, 107.515, 90.0], "fractional_sites": "I 0.3372 0.7843 0.7234; I 0.3422 0.2236 0.4432; I 0.9993 0.7449 0.3746; In 0.2089 0.5017 0.5510"}, "gas": {"In2I6": {"search": "The learned potential OrbMol-v2 relaxed 8 shaken starts, with any groups turned, and no other isomer tried. DFT relaxed the shape that it has in the crystal's start, and the potential's lowest. The second ended lower, by 0.6 kJ/mol.", "ligand_atoms_at_bonding_distance": "In has 4 I (×2)", "dipole_D": 0.55, "symmetry_within_0.3_Å": {"symmetry_number": 2}, "lowest_modes_cm-1": "7 21 29 34 34 41 46 46 53 65 102 114", "structure_Å": "I 2.044 -2.228 1.985; I 1.342 -3.051 -2.621; I -0.580 2.045 2.927; I -2.494 3.195 -1.245; I 1.545 1.159 -0.953; I -1.838 -1.122 -0.029; In 0.985 -1.619 -0.392; In -1.006 1.622 0.322"}, "InI3 (the monomer)": {"search": "The learned potential OrbMol-v2 relaxed 24 shaken starts, with its groups turned and its ligands swung about the metal. DFT relaxed the shape that it has in the crystal's start, and the potential's lowest. They ended within 0.3 kJ/mol.", "net_unpaired_electrons": 0, "ligand_atoms_at_bonding_distance": "In has 3 I", "dipole_D": 0.01, "symmetry_within_0.3_Å": {"symmetry_number": 6}, "lowest_modes_cm-1": "43 43 60 139 216 216", "structure_Å": "I 2.042 0.586 1.610; I -1.447 -2.197 0.428; I -0.596 1.611 -2.038; In 0.000 0.000 0.000"}}}, "doubts": ["In is larger than Ga, and has few and small ligands here, so the real compound may well form bridges, and be far less volatile."], "run_times": ["r²SCAN single point on a molecule, to choose its spin, in VASP, 2 runs (4 to 8 atoms): 38 to 44 s each on 16 vCPUs (AMD EPYC).", "rev-vdW-DF2 relaxation of a crystal and its cell in VASP (16 atoms): 213 s on 16 vCPUs (AMD EPYC).", "rev-vdW-DF2 force constants of a crystal by finite differences in VASP, 2 runs (128 atoms): 14,407 to 20,519 s each on 16 vCPUs (AMD EPYC, Intel Xeon).", "phonons and free energies from the force constants, in Phonopy (16 atoms): 2 s on 4 vCPUs (AMD EPYC).", "single points on a crystal, up to r²SCAN+rVV10, in VASP (16 atoms): 183 s on 16 vCPUs (Intel Xeon).", "single points on a crystal, up to PBE0, in VASP (16 atoms): 1,418 s on 16 vCPUs (Intel Xeon).", "rev-vdW-DF2 single point on a molecule in its crystal's shape, in VASP (8 atoms): 63 s on 16 vCPUs (AMD EPYC).", "a search of a molecule's shapes, with the learned potential OrbMol-v2, 2 runs (4 to 8 atoms): 11 to 21 s each on 8 vCPUs (Intel Xeon).", "rev-vdW-DF2 relaxation of a molecule in VASP, 4 runs (4 to 8 atoms): 81 to 220 s each on 16 vCPUs (AMD EPYC, Intel Xeon).", "rev-vdW-DF2 force constants of a molecule by finite differences in VASP, 2 runs (4 to 8 atoms): 417 to 517 s each on 16 vCPUs (AMD EPYC, Intel Xeon).", "single points on a molecule, up to r²SCAN+rVV10, in VASP, 2 runs (4 to 8 atoms): 155 to 182 s each on 16 vCPUs (AMD EPYC).", "single points on a molecule, up to PBE0, in VASP, 2 runs (4 to 8 atoms): 55 to 126 s each on 16 vCPUs (AMD EPYC)."]}